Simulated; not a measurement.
{"formula": "YAuS2", "space_group": "P6_3/mmc", "property": "band gap under pressure", "method": {"name": "r²SCAN+rVV10, from cells of slightly less and more volume with the shape and atoms relaxed, at 0 K", "program": "dft", "known_error": "In our tests of r²SCAN on nine mostly stiff crystals without moments, the gap's dE/d ln V was on average 1.0 eV from the measured one and its dE/dP 7 meV per GPa, though a soft crystal's error per GPa can be many times that."}, "notes": ["The slopes leave out spin–orbit coupling, which can change them.", "The remaining notes are on the crystal's structure and ground state.", "The gap in r²SCAN+rVV10 is typically 20 to 30% too narrow, by our tests.", "With spin–orbit coupling a gap in r²SCAN+rVV10 is usually too narrow, so it needn't be nearer the real one than the gap without."], "caution": "Some of these results are doubtful; see the notes after them.", "values": {"gap_slope_with_pressure_meV_per_GPa": -62.7, "gap_slope_with_log_volume_eV": 3.39, "least_direct_gap_slope_with_log_volume_eV": 4.35, "hydrostatic_bulk_modulus_GPa": 54.0}, "structure": {"cell": {"a": 4.061, "c": 14.715}, "sites": [["Y", "2a", 0, 0, 0], ["Au", "2c", "1/3", "2/3", 0.25], ["S", "4f", "1/3", "2/3", 0.0951]], "relaxed_in": "r²SCAN+rVV10", "starting_structure": "a calculated one, made by putting other elements into a structure from the Materials Project or the Crystallography Open Database and relaxing it with the learned potential PET-OMat"}, "ground_state": {"method": "r²SCAN+rVV10", "program": "dft", "energy_above_hull_meV_per_atom": 79, "band_gap_eV": 1.87, "band_gap_with_spin_orbit_eV": 1.69, "magnetic_order": "none"}, "notes_on_the_results": {"notes": ["With 2% less and more volume (steps of 0.02 in ln V), and the shape and atoms relaxed, the pressure changes by +1.12 and −1.04 GPa, which is a bulk modulus of 54.0 GPa. Each 1% of volume changes a by 0.51% and c by −0.03%.", "The r²SCAN+rVV10 gap changes by −70 meV when squeezed and by +66 meV when stretched, so dE/d ln V is 3.39 eV and dE/dP is −62.7 meV per GPa.", "The least direct gap changes by −90 meV when squeezed and by +84 meV when stretched, so its dE/d ln V is 4.35 eV and its dE/dP is −80.5 meV per GPa.", "Its elastic constants didn't settle whether the structure is mechanically stable, and these results are for it with its symmetry kept.", "The remaining notes are on the crystal's structure and ground state.", "Another structure of this formula, one built by analogy with a form of YCuS₂, in space group Pnma, lies 38 meV per atom below the crystal."]}, "run_times": {"this_property": ["r²SCAN+rVV10 relaxation in a fixed cell, 5 runs (8 atoms, 243 k-points): from 5 s (1 step) to 11 s (3 steps) on 16 vCPUs (AMD EPYC), summing to 40 s.", "r²SCAN+rVV10 single point with band energies, 3 runs (8 atoms, 72 k-points, bands at 27 k-points): 8 to 10 s each on 4 vCPUs (AMD EPYC), summing to 27 s.", "Together these used 12 vCPU-minutes."]}}